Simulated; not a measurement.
{"formula": "CsEr2Cu3S5", "space_group": "Cmcm", "property": "band gap", "method": {"name": "HSE06, without phonons or spin–orbit coupling", "program": "our DFT code", "known_error": "In our tests on 80 compounds of Cu or Ag, HSE06 missed the measured gap by 0.35 eV on average, and was usually too narrow."}, "notes": ["Real 4f levels can lie within the gap, and absorb light below it.", "Coordinates of k are in the reciprocal axes of the conventional cell.", "The remaining notes are on the crystal's structure and ground state.", "Er is calculated as trivalent, with its 4f electrons held in the core, so their moment and levels are left out. Its PAW file is pslibrary's, regenerated with an added f projector that was set by agreement with VASP."], "structure": {"cell": {"a": 3.925, "b": 13.977, "c": 16.665}, "sites": [["Cs", "4c", 0, 0.0634, 0.25], ["Er", "8f", 0, 0.1929, 0.5921], ["Cu", "4c", 0, 0.3445, 0.25], ["Cu", "8f", 0, 0.4173, 0.5364], ["S", "4c", 0, 0.7692, 0.25], ["S", "8f", 0, 0.1695, 0.0676], ["S", "8f", 0, 0.4366, 0.1084]], "relaxed_in": "r²SCAN", "starting_structure": "a measured one from the Crystallography Open Database"}, "values": {"band_gap_eV": 2.47, "gap_type": "direct", "valence_top_at": "zone-boundary point k = (0, 1, 0)", "conduction_bottom_at": "zone-boundary point k = (0, 1, 0)", "least_direct_gap_eV": 2.47}, "ground_state": {"method": "r²SCAN", "program": "our DFT code", "energy_above_hull_meV_per_atom": 0, "band_gap_eV": 1.75, "magnetic_order_without_4f_moments": "none"}, "run_times": {"this_property": ["Our DFT code, HSE06 single point with band energies (22 atoms, 24 k-points, bands at 4 k-points): 4.9 min on 16 vCPUs (AMD EPYC)."]}}